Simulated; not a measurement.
{"about": "The threshold displacement energy is the least kinetic energy that one atom of a crystal has to be given for a defect to be left behind. It decides which ions and electrons damage the crystal in plasma etching, ion implantation and electron microscopy, and it depends strongly on the direction of the kick.", "case": "O, bonded to 4 Al, in Al2O3 (corundum structure), kicked in one direction (random direction 4, along [−0.57 1 −0.43 −0.25], 48° from pointing at a bonded neighbour)", "series": ["Displacing O, bonded to 4 Al, in Al2O3 (corundum structure), as the kick's direction (indexed in hexagonal axes) changes", "Displacing an atom X, bonded to 4 A, in crystals A2X3 of the corundum structure, with the kick's direction fixed (random direction 4, along [−0.57 1 −0.43 −0.25], 48° from pointing at a bonded neighbour), as the crystal changes"], "method": "Born–Oppenheimer molecular dynamics in r²SCAN, in VASP (plane waves to 400 eV, the PAW files Al_GW, O_GW_new, the Γ point alone, no spin, and Gaussian smearing of 0.1 eV), in a cell of 190 atoms at the lattice constants of r²SCAN. One atom of the relaxed crystal is given the kick, and our own velocity Verlet integrator moves the atoms on VASP's forces. Friction on the half of the atoms that lie farthest from the kick stands in for the rest of the crystal. A trajectory ends once every atom is back on a site of its own element, though not necessarily its first one, or once the damage has stopped changing. What is left is then relaxed, and counts as damage if an atom is still out of place and the cell lies over 0.5 eV above the perfect one. The kick is raised in strides of 20%, or more while no atom gets far, and the first stride that leaves damage is halved. Where an atom first went over 1.8 bonds and came back, at under two thirds of the threshold, the kicks 9.5% on either side are tried too.", "limits": "The nuclei are classical and start at rest, with no thermal or zero-point motion, which would blur the threshold. The electrons stay in their lowest state without spin, so excited states and doping play no part. The cell as a whole is neutral, though a vacancy and an interstitial in it can take opposite charges. Damage counts as lasting if it's still there at the end, however small the barrier to its healing, so much of it may not survive at room temperature. A stronger kick doesn't always leave more damage, and a narrow window of damage can be missed between the kicks that were tried, or below them.", "tests_of_the_method": "The cell's size, the friction and the rules for ending a trajectory were tested without DFT, on 180 thresholds in eight classical models of Si, diamond, SiC, GaN, CdTe, quartz and MgO, against longer runs in cells of about 4,000 atoms with no friction, and with the damage relaxed in both. Of the thresholds for any damage, 60% were the same and 86% within 20%, but 8% differed by over a factor of 1.5, and those for a vacancy and an interstitial did about as well. In the same models a search in steps of 9.5% found a lower window of damage in a tenth of the cases, a median 30% lower. The PAW files' errors at short range are from two free atoms' energy in r²SCAN, in VASP at 400 eV, less that with all electrons, in PySCF. Of 24 relaxed vacancy–interstitial pairs that were drawn at random (in Al2O3, AlN, GaAs, Ge, MgO, Si3N4, SiC, SiGe, SiO2), and run for 0.5 ps at about 250 K, 24 lasted. ", "lab_check": "In oxides this method missed its check against measurements. It sets r²SCAN's least threshold for a vacancy and an interstitial, over 10 to 16 directions, against one study's least threshold for each atom, as measured by irradiation with electrons: Al in Al2O3, 16.4 against 18 eV (−9%, Radiation Effects 74, 181 (1983)); O in Al2O3, 21.6 against 76 eV (−72%, Radiation Effects 74, 181 (1983)); O in MgO, 19.7 against 49 eV (−60%, J. Chem. Phys. 90, 807 (1989)). Other measurements for O in Al2O3 run from 40 to 90 eV. The median error is 60%, against a pass mark of 25%. Of the 3 pairs whose measured values differ by a factor of 1.5 or more, 3 are in the right order, against a mark of 80%, and the error in their log ratios is 81% of those ratios' size, against a mark of 50%. That is 3 of the 6 atoms that were planned, and the rest were left out for their cost and their little use in chips. Our damage may be among any element and has to last only a picosecond or less, whereas a measurement is put down to one element, and sees only defects that last far longer. The cause of the miss isn't known. These lowest pairs were each run for 0.5 ps at about 280 K and at 890 K. That of O in Al2O3 healed in one of its two runs, but the next lowest, at 23.7 eV, lasted, as did the other two.", "crystal_in_r²SCAN": {"name": "Al2O3 (corundum structure)", "axes_in_which_directions_are_indexed_Å": {"a": [4.753, 0.0, 0.0], "b": [-2.376, 4.116, 0.0], "c": [0.0, 0.0, 12.973]}, "volume_per_atom_Å³": 8.46, "masses_Da": {"Al": 26.98, "O": 16.0}, "shortest_distance_between_the_supercell's_images_Å": 12.7, "the_struck_atom's_bonds_Å": {"Al": [1.85, 1.85, 1.97, 1.97]}, "the_struck_atom's_Bader_charge": -1.68, "mean_Bader_charges": {"Al": 2.52, "O": -1.68}}, "direction": {"name": "random direction 4, along [−0.57 1 −0.43 −0.25], 48° from pointing at a bonded neighbour", "unit_vector": [-0.52, 0.747, -0.414], "atoms_near_its_line": [{"element": "Al", "ahead_Å": 0.9, "aside_Å": 1.62}, {"element": "Al", "ahead_Å": 1.3, "aside_Å": 1.47}, {"element": "O", "ahead_Å": 2.08, "aside_Å": 1.43}, {"element": "O", "ahead_Å": 2.2, "aside_Å": 1.42}, {"element": "Al", "ahead_Å": 4.05, "aside_Å": 1.5}, {"element": "O", "ahead_Å": 4.43, "aside_Å": 1.85}, {"element": "O", "ahead_Å": 4.48, "aside_Å": 1.1}]}, "threshold_displacement_energy_in_r²SCAN": {"for_any_lasting_damage": {"eV": 31.1, "between_eV": [29.7, 32.6]}, "for_a_vacancy_and_an_interstitial": {"eV": 31.1, "between_eV": [29.7, 32.6]}, "about": "Each is the middle of the two kicks that it lies between. The second needs an empty site: one that is left over when as many sites as possible are each given an atom of their own, within 0.8 of their shortest bond, or 0.65 for an atom of another element that has a nearer site. The second is usually sought up to three times the first, or 153 eV. The first also counts switched bonds and swapped atoms, if they cost over 0.5 eV. Either counts damage among any of the crystal's elements, and not only the struck one."}, "kicks_tried_in_r²SCAN": [{"kick_eV": 11.9, "outcome": "no damage: the crystal healed", "farthest_move_of_the_struck_atom_Å": 1.24, "most_kinetic_energy_of_another_atom_eV": 1.7, "fs": 64, "steps": 28, "drift_in_energy_as_percent_of_the_kick": 2.1}, {"kick_eV": 14.3, "outcome": "no damage: the crystal healed", "farthest_move_of_the_struck_atom_Å": 1.4, "most_kinetic_energy_of_another_atom_eV": 2.1, "fs": 71, "steps": 32, "drift_in_energy_as_percent_of_the_kick": 1.6}, {"kick_eV": 17.2, "outcome": "no damage: the crystal healed", "farthest_move_of_the_struck_atom_Å": 1.58, "most_kinetic_energy_of_another_atom_eV": 2.7, "fs": 76, "steps": 36, "drift_in_energy_as_percent_of_the_kick": 1.3}, {"kick_eV": 20.6, "outcome": "no damage: the crystal healed", "farthest_move_of_the_struck_atom_Å": 1.81, "most_kinetic_energy_of_another_atom_eV": 3.3, "fs": 79, "steps": 40, "drift_in_energy_as_percent_of_the_kick": 1.3}, {"kick_eV": 24.8, "outcome": "no damage: the crystal healed", "farthest_move_of_the_struck_atom_Å": 2.2, "most_kinetic_energy_of_another_atom_eV": 3.9, "fs": 89, "steps": 46, "drift_in_energy_as_percent_of_the_kick": 0.9}, {"kick_eV": 29.7, "outcome": "no damage: the crystal healed", "farthest_move_of_the_struck_atom_Å": 3.33, "most_kinetic_energy_of_another_atom_eV": 3.6, "fs": 167, "steps": 81, "drift_in_energy_as_percent_of_the_kick": 0.8}, {"kick_eV": 32.6, "outcome": "damage (empty sites: 1 O; atoms between sites or sharing one: 2 O)", "farthest_move_of_the_struck_atom_Å": 4.47, "most_kinetic_energy_of_another_atom_eV": 3.2, "stored_energy_eV": 11.27, "fs": 268, "steps": 107, "drift_in_energy_as_percent_of_the_kick": 0.5}, {"kick_eV": 35.7, "outcome": "damage (empty sites: 1 O; atoms between sites or sharing one: 2 O)", "farthest_move_of_the_struck_atom_Å": 4.75, "most_kinetic_energy_of_another_atom_eV": 2.8, "stored_energy_eV": 11.27, "fs": 259, "steps": 115, "drift_in_energy_as_percent_of_the_kick": 0.0}], "course_of_the_weakest_damaging_kick_in_r²SCAN": {"kick_eV": 32.6, "columns": ["fs", "the struck atom's distance from its site, Å", "its kinetic energy, eV", "the cell's potential energy, eV"], "rows": [[2.84, 0.55, 29.64, 2.98], [3.99, 0.77, 27.04, 5.52], [5.77, 1.07, 22.16, 10.04], [8.39, 1.46, 15.42, 15.07], [12.33, 1.94, 11.25, 15.7], [19.06, 2.68, 9.02, 16.95], [27.89, 3.48, 4.12, 22.52], [42.28, 3.98, 0.1, 23.51], [63.4, 4.03, 0.31, 23.65], [92.27, 4.45, 0.16, 20.55], [140.02, 4.27, 0.14, 19.63], [211.27, 4.35, 0.09, 18.22]], "highest_potential_energy": {"eV": 24.04, "as_percent_of_the_kick": 74, "fs": 60.7, "the_struck_atom's_distance_from_its_site_Å": 3.99}, "most_kinetic_energy_of_another_atom": {"element": "O", "eV": 3.2, "fs": 15.1}, "closest_approaches_Å": {"Al–Al": 2.46, "Al–O": 1.5, "O–O": 1.62}, "error_of_the_PAW_files_for_two_free_atoms_that_close_as_percent_of_the_kick": {"Al–O": 0.2}}, "what_it_leaves_in_r²SCAN": {"kick_eV": 32.6, "the_struck_atom_ends": "between sites, 4.2 Å from its start", "empty_sites": [{"element": "O", "from_the_struck_atom's_site_Å": 0.0}], "atoms_out_of_place": 2, "those_atoms": [{"atom": "the struck O (number 4)", "moved_Å": 4.2, "nearest_site": "O", "from_that_site_Å": 1.13, "from_the_nearest_empty_site_or_its_periodic_image_Å": 4.2, "neighbours_Å": [["Al", 1.85], ["Al", 1.88], ["Al", 1.91], ["Al", 1.94]]}, {"atom": "another O (number 24)", "moved_Å": 1.11, "nearest_site": "O", "from_that_site_Å": 1.11, "from_the_nearest_empty_site_or_its_periodic_image_Å": 5.16, "neighbours_Å": [["Al", 1.84], ["Al", 1.85], ["Al", 1.9], ["Al", 1.96]]}], "atoms_that_took_a_like_atom's_site": 0, "stored_energy_eV": 11.27, "stored_as_percent_of_the_kick": 35}, "energies_by_method": {"about": "Single points in VASP, without spin, on the r²SCAN structures from the kick of 32.6 eV, each less the perfect cell's energy in the same method. They show how far the methods agree on the energies behind the threshold, and aren't thresholds themselves.", "potential_energy_of_its_highest_frame": {"r²SCAN": {"eV": 24.04}, "PBEsol": {"eV": 22.94, "percent_over_r²SCAN": -4.6}, "RPBE": {"eV": 23.77, "percent_over_r²SCAN": -1.1}, "HSE06": {"eV": 23.77, "percent_over_r²SCAN": -1.1}, "with_other_settings": {"r²SCAN on four k-points": {"eV": 24.06, "percent_over_r²SCAN": 0.1}}, "the_methods_agree_on_its_sign": true}, "energy_stored_in_the_relaxed_damage": {"r²SCAN": {"eV": 11.27}, "PBEsol": {"eV": 10.61, "percent_over_r²SCAN": -5.9}, "RPBE": {"eV": 11.08, "percent_over_r²SCAN": -1.7}, "HSE06": {"eV": 11.11, "percent_over_r²SCAN": -1.4}, "with_other_settings": {"r²SCAN on four k-points": {"eV": 11.27, "percent_over_r²SCAN": 0.1}}, "the_methods_agree_on_its_sign": true}, "spin": "In r²SCAN, a start from parallel moments on the atoms around the damage finds no lower state with spin."}, "projectiles_from_r²SCAN's_threshold_for_any_damage": {"about": "The least energy with which each could hand a free atom of this element 31.1 eV, in one head-on collision. These aren't a real ion's thresholds: it loses energy on its way in and pushes on several atoms at once, but in a compound can hand on more by way of another element's atom.", "ions_eV": {"H": 139.0, "He": 48.6, "B": 32.3, "F": 31.3, "Ar": 38.1, "As": 53.6, "Xe": 80.3}, "electron_keV": 191.0}, "further_tests": ["In one r²SCAN trajectory at about 260 K, the relaxed damage from the kick of 32.6 eV was still there after 0.5 ps."], "structures": {"about": "Lengths are in Å, positions are Cartesian, and atoms are counted from 0.", "primitive_cell": {"symbols": ["Al", "Al", "Al", "Al", "O", "O", "O", "O", "O", "O"], "cell": [[2.3763, 1.3719, 4.3244], [-2.3763, 1.3719, 4.3244], [0.0, -2.7439, 4.3244]], "positions": [[0.0, 0.0, 8.4078], [0.0, 0.0, 4.5653], [0.0, 0.0, 11.0518], [0.0, 0.0, 1.9213], [-0.9205, -1.3719, 5.4054], [0.9205, 1.3719, 7.5676], [1.6484, -0.1112, 5.4054], [-1.6484, 0.1112, 7.5676], [-0.7279, 1.4831, 5.4054], [0.7279, -1.4831, 7.5676]]}, "struck_atom_of_the_primitive_cell": 4, "supercell_in_primitive_vectors": [[2, -3, 0], [-3, 0, 2], [0, 2, -3]], "struck_atom_of_the_supercell": {"number": 4, "starts_at": [-5.671, -4.116, -3.243]}, "supercell_after_the_kick_of_32.6_eV": {"symbols": ["Al", "Al", "Al", "Al", "O", "O", "O", "O", "O", "O", "Al", "Al", "Al", "Al", "O", "O", "O", "O", "O", "O", "Al", "Al", "Al", "Al", "O", "O", "O", "O", "O", "O", "Al", "Al", "Al", "Al", "O", "O", "O", "O", "O", "O", "Al", "Al", "Al", "Al", "O", "O", "O", "O", "O", "O", "Al", "Al", "Al", "Al", "O", "O", "O", "O", "O", "O", "Al", "Al", "Al", "Al", "O", "O", "O", "O", "O", "O", "Al", "Al", "Al", "Al", "O", "O", "O", "O", "O", "O", "Al", "Al", "Al", "Al", "O", "O", "O", "O", "O", "O", "Al", "Al", "Al", "Al", "O", "O", "O", "O", "O", "O", "Al", "Al", "Al", "Al", "O", "O", "O", "O", "O", "O", "Al", "Al", "Al", "Al", "O", "O", "O", "O", "O", "O", "Al", "Al", "Al", "Al", "O", "O", "O", "O", "O", "O", "Al", "Al", "Al", "Al", "O", "O", "O", "O", "O", "O", "Al", "Al", "Al", "Al", "O", "O", "O", "O", "O", "O", "Al", "Al", "Al", "Al", "O", "O", "O", "O", "O", "O", "Al", "Al", "Al", "Al", "O", "O", "O", "O", "O", "O", "Al", "Al", "Al", "Al", "O", "O", "O", "O", "O", "O", "Al", "Al", "Al", "Al", "O", "O", "O", "O", "O", "O"], "cell": [[11.8813, -1.3719, -4.3244], [-7.1288, -9.6036, -4.3244], [-4.7525, 10.9755, -4.3244]], "positions": [[-4.74, -2.76, -0.24], [-4.61, -2.53, -4.23], [-4.76, -2.74, 2.42], [-4.78, -2.7, -6.81], [-7.73, -0.58, -4.17], [-3.78, -1.41, -1.09], [-3.12, -2.85, -3.25], [-6.35, -2.73, -1.13], [-5.41, -1.28, -3.24], [-4.04, -4.26, -1.14], [-4.76, -5.46, 4.1], [-4.75, -5.5, 0.32], [-4.75, -5.46, 6.75], [-4.62, -5.69, -2.24], [-5.69, -6.86, 1.08], [-3.84, -4.1, 3.26], [-3.11, -5.59, 1.09], [-6.41, -5.37, 3.25], [-5.48, -4.03, 1.08], [-4.05, -6.92, 3.27], [-7.23, 1.22, -0.56], [-7.22, 1.25, -3.91], [-7.11, 1.38, 2.31], [-7.06, 1.38, -6.71], [-7.76, 0.51, -2.31], [-6.25, 2.7, -1.1], [-5.45, 1.24, -3.26], [-9.0, 1.61, -0.89], [-7.89, 2.88, -3.22], [-6.16, -0.25, -0.9], [2.36, -6.86, -0.26], [2.36, -6.85, -4.08], [2.32, -6.91, 2.38], [2.35, -6.88, -6.73], [1.47, -8.22, -3.25], [3.28, -5.5, -1.1], [4.03, -6.96, -3.27], [0.72, -6.74, -1.09], [1.64, -5.37, -3.24], [3.11, -8.32, -1.09], [0.0, -2.74, -0.25], [-0.01, -2.73, -4.08], [-0.01, -2.77, 2.39], [0.03, -2.75, -6.73], [-0.93, -4.11, -3.25], [0.92, -1.37, -1.07], [1.64, -2.84, -3.24], [-1.63, -2.64, -1.09], [-0.73, -1.26, -3.24], [0.72, -4.23, -1.09], [-0.05, -5.53, 4.08], [-0.03, -5.5, 0.23], [-0.01, -5.49, 6.72], [0.0, -5.49, -2.4], [-0.93, -6.87, 1.09], [0.82, -4.18, 3.24], [1.61, -5.63, 1.05], [-1.68, -5.39, 3.26], [-0.75, -4.02, 1.07], [0.69, -7.0, 3.24], [-2.37, 1.37, -0.23], [-2.35, 1.38, -4.1], [-2.38, 1.36, 2.4], [-2.37, 1.38, -6.74], [-3.26, 0.0, -3.26], [-1.45, 2.76, -1.07], [-0.74, 1.27, -3.22], [-4.0, 1.47, -1.09], [-3.11, 2.84, -3.25], [-1.63, -0.11, -1.07], [-2.37, -1.36, 4.07], [-2.38, -1.38, 0.24], [-2.33, -1.35, 6.69], [-2.35, -1.37, -2.39], [-3.29, -2.77, 1.06], [-1.44, 0.0, 3.24], [-0.74, -1.49, 1.08], [-4.0, -1.26, 3.22], [-3.1, 0.1, 1.07], [-1.65, -2.86, 3.24], [-4.76, 2.74, 4.06], [-4.8, 2.7, 0.24], [-4.75, 2.76, 6.71], [-4.77, 2.72, -2.41], [-5.65, 1.37, 1.12], [-3.85, 4.11, 3.23], [-3.1, 2.63, 1.07], [-6.41, 2.87, 3.24], [-5.49, 4.22, 1.07], [-4.0, 1.26, 3.24], [4.77, -2.75, -0.16], [4.79, -2.77, -4.1], [4.64, -2.61, 2.73], [4.71, -2.65, -6.88], [3.84, -4.12, -3.25], [5.66, -1.37, -1.09], [6.42, -2.92, -3.21], [3.12, -2.63, -1.07], [4.01, -1.26, -3.31], [5.47, -4.24, -1.08], [2.4, 1.36, -0.24], [2.37, 1.42, -3.98], [2.39, 1.28, 2.42], [2.34, 1.38, -6.66], [1.42, 0.03, -3.18], [3.28, 2.77, -1.05], [4.0, 1.31, -3.19], [0.74, 1.51, -1.06], [1.62, 2.9, -3.2], [3.12, -0.12, -1.08], [2.39, -1.47, 4.02], [2.39, -1.39, 0.24], [2.39, -1.31, 6.83], [2.39, -1.36, -2.4], [1.42, -2.77, 1.03], [3.31, -0.02, 3.27], [4.01, -1.49, 1.15], [0.73, -1.28, 3.23], [1.65, 0.1, 1.09], [2.87, -3.01, 3.07], [-0.16, 5.5, -0.35], [-0.01, 5.49, -4.09], [-0.14, 5.49, 2.52], [0.0, 5.5, -6.72], [-0.93, 4.11, -3.23], [0.92, 6.86, -1.01], [1.64, 5.39, -3.22], [-1.74, 5.54, -1.11], [-0.74, 6.92, -3.26], [0.76, 4.07, -1.0], [0.0, 2.72, 4.08], [0.02, 2.74, 0.26], [-0.02, 2.77, 6.73], [-0.03, 2.75, -2.39], [-0.91, 1.37, 1.09], [0.94, 4.12, 3.18], [1.67, 2.64, 1.11], [-1.64, 2.86, 3.22], [-0.65, 4.25, 1.1], [0.74, 1.25, 3.25], [0.01, 0.03, 8.42], [0.04, -0.01, 4.57], [0.01, 0.01, 11.07], [-0.01, -0.02, 1.92], [-0.89, -1.38, 5.4], [0.85, 1.43, 7.58], [1.7, -0.14, 5.42], [-1.63, 0.12, 7.56], [-0.72, 1.48, 5.38], [0.73, -1.48, 7.58], [-2.39, 6.88, 4.11], [-2.46, 6.83, 0.17], [-2.37, 6.87, 6.74], [-2.4, 6.82, -2.52], [-3.29, 5.47, 1.08], [-1.44, 8.18, 3.23], [-0.64, 6.63, 1.07], [-4.03, 6.97, 3.24], [-3.04, 8.33, 1.08], [-1.72, 5.37, 3.27], [7.17, -1.27, 4.05], [7.13, -1.36, 0.22], [7.18, -1.41, 6.74], [7.12, -1.38, -2.41], [6.24, -2.75, 1.02], [8.1, 0.05, 3.23], [8.8, -1.47, 1.06], [5.73, -1.18, 3.03], [6.43, 0.16, 1.02], [7.9, -2.78, 3.19], [4.77, 5.49, -0.24], [4.75, 5.49, -4.08], [4.77, 5.49, 2.41], [4.75, 5.48, -6.72], [3.82, 4.15, -3.2], [5.67, 6.87, -1.08], [6.4, 5.38, -3.23], [3.07, 5.63, -1.0], [4.03, 6.97, -3.24], [5.47, 4.02, -1.08], [4.78, 2.68, 4.12], [4.76, 2.73, 0.23], [4.72, 2.73, 6.74], [4.74, 2.75, -2.4], [3.84, 1.37, 1.09], [5.65, 4.11, 3.25], [6.4, 2.66, 1.07], [3.11, 2.77, 3.31], [4.0, 4.21, 1.1], [5.5, 1.28, 3.23]]}}, "run_times": ["r²SCAN relaxation of the crystal's own cell in VASP (10 atoms): 78 s on 16 vCPUs (AMD EPYC).", "r²SCAN relaxation in VASP (190 atoms): 475 s on 32 vCPUs (AMD EPYC).", "a leg of a r²SCAN trajectory in VASP, 16 runs (190 atoms): 1,061 to 3,820 s each on 32 vCPUs (AMD EPYC, Intel Xeon).", "r²SCAN relaxation after a trajectory, in VASP, 2 runs (190 atoms): 559 to 840 s each on 32 vCPUs (AMD EPYC, Intel Xeon).", "single points in VASP (r²SCAN, PBEsol, RPBE), 3 runs (190 atoms): 118 to 245 s each on 32 vCPUs (AMD EPYC, Intel Xeon).", "single point in VASP (r²SCAN), 4 runs (190 atoms): 181 to 572 s each on 32 vCPUs (AMD EPYC).", "single points in VASP (r²SCAN, HSE06), 3 runs (190 atoms): 746 to 1,208 s each on 32 vCPUs (AMD EPYC).", "r²SCAN single point in VASP, with Bader's charges by critic2 (190 atoms): 174 s on 32 vCPUs (AMD EPYC)."]}